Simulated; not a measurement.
{"formula": "Zn3(VO)2(PO4)4", "space_group": "Fmm2", "property": "effective masses", "method": {"name": "r²SCAN without spin–orbit coupling or phonons, as the bare bands' conductivity masses, averaged over each edge's carriers at 300 K", "program": "The DFT code and BoltzTraP2 26.3.1"}, "notes": ["A carrier's mass is the harmonic mean over directions.", "The distance to the next band is the least at one k-point, among the states within 0.1 eV of the edge.", "A density-of-states mass gives the effective density of states at 300 K, and can lie under the conductivity mass where a band isn't parabolic.", "Values are capped at 50 mₑ. A heavier mass is only rough, and the interpolation's noise can make it far too light.", "Coordinates of k are in the reciprocal axes of the conventional cell.", "The remaining notes are on the crystal's structure and ground state.", "The gap in r²SCAN is typically 20 to 30% too narrow, by our tests."], "caution": "Some of these results are doubtful; see the notes after them.", "values": {"electron_mass_mₑ": 3.3, "electron_masses_by_direction_mₑ": {"along b": 2.2, "along a": 2.4, "along c": "over 50"}, "electron_density_of_states_mass_mₑ": 4.4, "effective_density_of_conduction_states_at_300_K_per_cm3": 2.3e+20, "conduction_bottom_at": "zone-boundary point k = (0, 0, 1)", "distance_to_the_next_conduction_band_eV": 0.19, "hole_mass_mₑ": 13, "hole_masses_by_direction_mₑ": {"along a": 8.2, "along b": 15, "along c": 20}, "hole_density_of_states_mass_mₑ": 8.7, "effective_density_of_valence_states_at_300_K_per_cm3": 6.4e+20, "valence_top_at": "Γ", "distance_to_the_next_valence_band_eV": 0.07}, "structure": {"cell": {"a": 12.156, "b": 12.318, "c": 9.282}, "sites": [["Zn", "4a", 0, 0, 0], ["Zn", "8c", 0, 0.119, 0.3936], ["V", "8b", 0.25, 0.25, 0.2121], ["P", "8c", 0, 0.1889, 0.7412], ["P", "8d", 0.1953, 0, 0.2383], ["O", "8b", 0.25, 0.25, 0.0437], ["O", "8c", 0, 0.1161, 0.8673], ["O", "8c", 0, 0.1416, 0.5935], ["O", "8d", 0.1109, 0, 0.3637], ["O", "8d", 0.1398, 0, 0.0939], ["O", "16e", 0.0985, 0.2274, 0.2623], ["O", "16e", 0.2318, 0.1027, 0.7586]], "relaxed_in": "r²SCAN", "starting_structure": "a calculated one from the Alexandria database"}, "ground_state": {"method": "r²SCAN", "program": "dft", "energy_above_hull_meV_per_atom": 48, "magnetic_order": "none"}, "notes_on_the_results": {"notes": ["Electrons, whose edge lies at the zone-boundary point k = (0, 0, 1): 2.17 mₑ along b, 2.37 along a and 54 along c, with a harmonic mean of 3.33. Their density-of-states mass, with all bands and valleys, is 4.41 mₑ. At the edge's own wavevector, the next band lies 0.35 eV higher. Among the states within 0.1 eV of the edge, that vertical distance falls to about 0.19 eV.", "The gap of these bands, 1.73 eV, is well under HSE06's with spin–orbit coupling, 3.10, so their edges may be other states than the real ones, or have other shapes."], "on_the_method": {"known_error": "We have no test on bands as narrow as its electrons' and holes', whose masses depend strongly on the functional, and whose real carriers often hop as small polarons."}}, "run_times": {"this_property": ["r²SCAN single point with band energies, 5 runs (27 atoms, 3×3×3 k-mesh): from 14 s (bands at 42 k-points) to 53 s (bands at 320 k-points) on 16 vCPUs (AMD EPYC), summing to 2.9 min.", "BoltzTraP2, band interpolation and Boltzmann transport (27 atoms, 8 bands, 288 irreducible k-points): 5 s on 4 vCPUs (Intel Xeon).", "Together these used 47 vCPU-minutes."]}}